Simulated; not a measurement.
{"formula": "Li2NpN2", "space_group": "P-3m1", "property": "band gap", "method": {"name": "HSE06, without phonons or spin–orbit coupling", "program": "dft", "known_error": "We have no test on such magnets, and in our tests on four magnetic dioxides of actinides HSE06 missed the measured gap by 0.3 eV on average."}, "notes": ["Whether the gap is direct is judged in the zone of the magnetic cell, which is twice as large as the crystal's primitive cell and folds its bands.", "Spin–orbit coupling, which is left out, splits the 5f bands of neptunium, and may change this gap markedly.", "HSE06 with spin–orbit coupling isn't set up here for magnets.", "The remaining notes are on the crystal's structure and ground state.", "A partly filled 5f shell has several states in r²SCAN, and a calculation can end in one that is up to 0.1 eV per atom above the lowest, with another gap and another ranking of the magnetic orders.", "The ground state's moments on neptunium are the spins alone, without the orbital moments that spin–orbit coupling brings. The real moments on neptunium, and their order, may be quite different, or they may vanish.", "r²SCAN puts the filled 5f levels of neptunium too high and the empty ones too low, so the real gap may be much wider than r²SCAN's.", "r²SCAN can choose the wrong magnetic order, or give one to a crystal that really has none."], "caution": "Some of these results are doubtful; see the notes after them.", "structure": {"cell": {"a": 3.5, "c": 5.503}, "sites": [["Li", "2d", "1/3", "2/3", 0.3944], ["Np", "1a", 0, 0, 0], ["N", "2d", "1/3", "2/3", 0.772]], "relaxed_in": "r²SCAN", "starting_structure": "a calculated one, made by putting other elements into a structure from the Materials Project or the Crystallography Open Database and relaxing it with the learned potential PET-OMat"}, "values": {"band_gap_eV": 2.19, "gap_type": "indirect", "least_direct_gap_eV": 2.44, "band_gap_with_spin_orbit_eV": null}, "ground_state": {"method": "r²SCAN", "program": "dft", "energy_above_hull_meV_per_atom": 0, "band_gap_eV": 0.66, "band_gap_with_spin_orbit_eV": 0.0, "magnetic_order": "antiferromagnetic", "kind_of_order_is_decided_in_this_method": false}, "notes_on_the_results": {"notes": ["HSE06's state is the lower of two that were found with the d or f orbitals filled differently, by 10 meV per atom.", "The remaining notes are on the crystal's structure and ground state.", "The magnetic order is undecided, since the lowest states are too close to rank with confidence.", "The gap depends on the order: in r²SCAN and on the same k-points, another state, with a net moment of 3.0 μB per formula unit, has a gap that is 0.25 eV narrower."]}, "run_times": {"this_property": ["HSE06 single point with band energies, 2 runs (10 atoms, 72 k-points, bands at 1 k-point, spin-polarised): 39 to 99 s each on 16 vCPUs (AMD EPYC).", "PBEsol+U single point, 2 runs (10 atoms, 36 k-points, spin-polarised): 3 to 4 s each on 4 vCPUs (AMD EPYC).", "PBEsol+U search for the lowest filling of the orbitals (10 atoms, 36 k-points, spin-polarised, light settings): 21 s on 4 vCPUs (AMD EPYC).", "Together these used 39 vCPU-minutes."]}}